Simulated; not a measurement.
{"fragment": "Ir(cyclo[CH2CHCHCHCHCH])(MeCp)", "formula": "IrC12H14", "abbreviations": {"MeCp": "methylcyclopentadienyl, C6H7"}, "face": "Ir(211)", "about": "Part of a network of reactions for the thermal atomic layer deposition of Ir on itself. The slab was cut from the crystal at rev-vdW-DF2's lattice (a = 3.859 Å), and is 8.5 Å thick, with its lowest 50% of atoms held. It has (111) terraces three atoms wide, between (100) steps. In rev-vdW-DF2's tests of this slab with Cl, CO and an adatom, a finer k-mesh than the energies' moved an energy of adsorption by up to 0.008 eV (0.4%), a wider cell (where the site was the same) by 0.009 eV (0.5%), and more held layers by 0.02 eV (1.2%), where the percentages are of those energies' mean size.", "method": "Plane-wave PAW DFT. rev-vdW-DF2 made the structures and vibrations, from starts that learned potentials proposed, and r²SCAN+rVV10, optB88-vdW and RPBE are single points on those structures. optB88-vdW is close kin to rev-vdW-DF2, so their agreement shows little, and RPBE has no dispersion, so it binds large fragments too weakly. A star marks what is adsorbed. Each fragment is alone in its cell on a clean face, where a film that grows is crowded and rough. Energies are electronic, with no zero-point energy unless they say so. The slab is Ir120, with its lowest 60 atoms held, in a cell of 1.82 nm² by 25 Å, with a dipole correction. Its k-mesh is 2×2 shifted for structures and 2×2 shifted for energies, which are extrapolated from a Gaussian smearing of 0.2 eV. Each energy had a search for lower electronic states. rev-vdW-DF2's also tested for a magnet, and the other methods have spin only where it found one. Free molecules and solids were relaxed in rev-vdW-DF2 too, in cells and meshes of their own, and each method has one cutoff for them and the slab. Atoms count as bonded within 1.22 times the sum of their covalent radii plus 0.1 Å, and hollows of different stacking aren't told apart. Wavenumbers are with the slab held still, so by the reduced mass the stretch of a bond to one of its atoms is too low, by up to about half where that atom is much the lighter.", "search": "The learned potential PET-MAD relaxed 112 starts, which were made by docking it at random sites. It then tried 96 changes to the lowest. Another learned potential relaxed 144 more starts. DFT relaxed 3 of the proposed structures.", "known_errors": ["Against 9 binding energies of H, O and small molecules on Ru, Rh and Ir, derived from measurements, the mean absolute error was 0.33 eV (29% of the mean size) in rev-vdW-DF2, 0.49 (43%) in r²SCAN+rVV10, 0.33 (29%) in optB88-vdW and 0.29 (25%) in RPBE. In rev-vdW-DF2, all of them were too strong. RPBE's error is mostly that of NH₃ and two alkanes, which it binds too weakly or not at all. In rev-vdW-DF2, 7 differences between them of over 0.2 eV (0.61 on average) were 25% off, and 100% had the right sign. So rev-vdW-DF2 missed our pass mark (0.2 eV and 25%, with differences under 50% off and 85% right in sign). Trends between faces are barely tested. No measured case had a halogen, a precursor or a large ligand, or was on Mo or a compound.", "In all 26 whole reactions that were checked against tabulated enthalpies (of metal halides, carbonyls and RuO₄), all four methods put the way from the gaseous precursor to the film too far uphill, by a mean 1.6 to 1.9 eV a molecule (47% to 57% of the mean size). Their spread doesn't show this error, and how it's shared among the steps is unknown.", "A random 75 early fragments were searched again, about three times as hard and from another seed. In rev-vdW-DF2 that found a state over 0.1 eV lower (3% of a mean formation energy) in 6 of them, by at most 0.8 eV. The larger ones among them had had about 50 to 65 starts on PET-MAD, where later ones have 112."], "first_starts_that_became_something_else_on_PET-MAD": {"Ir(cyclo[C(CH3)CCHCHCH])(cyclo[CH2CHCHCHCHCH])* + H*": 4, "Ir(cyclo[CCHCHCH2CHCH])(MeCp)* + H*": 2, "Ir(C6H6)(MeCp)* + H*": 2, "Ir(cyclo[C(CH3)CCHCHCH])(cyclo[CCHCH2CHCHCH])* + 2 H*": 2, "others": 7}, "formation_energy_eV": {"reaction": "Ir(solid) + 12 CH4(g) → Ir(cyclo[CH2CHCHCHCHCH])(MeCp)* + 17 H2(g)", "rev-vdW-DF2": 8.2, "r²SCAN+rVV10": 9.1, "optB88-vdW": 8.35, "RPBE": 12.47, "range": "4.27 eV, 45% of their mean size (0.90 eV without RPBE)", "signs": "agree"}, "in_rev-vdW-DF2": {"bonded": "Ir to 5 Ir; C to 1 Ir (×7)", "bonds_to_the_slab_Å": {"Ir1–Ir(s)": [2.6, 2.62, 2.72, 2.85, 2.9], "C6–Ir(s)": [2.19], "C7–Ir(s)": [2.22], "C9–Ir(s)": [2.14], "C15–Ir(s)": [2.16], "C17–Ir(s)": [2.23], "C24–Ir(s)": [2.15], "C26–Ir(s)": [2.22]}, "own_bonds_Å": {"C2–C6": 1.5, "C6–C7": 1.44, "C7–C9": 1.49, "Ir1–C11": 2.22, "C9–C11": 1.49, "Ir1–C13": 2.2, "C6–C13": 1.48, "C11–C13": 1.44, "C15–C17": 1.44, "Ir1–C19": 2.26, "C17–C19": 1.52, "C19–C21": 1.54, "C21–C24": 1.51, "C15–C26": 1.46, "C24–C26": 1.43}, "bader_charge_e": -0.17, "bader_charges_e": {"Ir1": 0.19, "C2": 0.03, "C6": -0.06, "C7": -0.09, "C9": -0.1, "C11": -0.1, "C13": -0.09, "C15": -0.09, "C17": -0.08, "C19": -0.1, "C21": 0.04, "C24": -0.08, "C26": -0.08}, "work_function_eV": {"clean": 5.53, "with_it": 4.41}, "d_band_centre_of_the_bonded_atoms_when_clean_eV": -2.06, "largest_move_of_a_slab_atom_Å": 0.17, "wavenumbers_cm-1": "70 86 91 103 110 135 149 155 169 172 219 235 311 331 335 365 382 397 412 489 531 543 570 577 603 624 753 760 776 789 804 810 833 846 852 879 886 898 918 926 937 944 976 982 999 1023 1056 1084 1107 1147 1149 1177 1204 1222 1251 1278 1287 1305 1322 1349 1352 1364 1392 1393 1415 1420 1430 2854 2885 2910 2930 2967 3002 3005 3027 3040 3052 3067 3070 3076 3085", "poses_and_their_eV_above_it_on_the_structures_mesh": [["Ir to 5 Ir; C to 1 Ir (×7)", 0.0], ["Ir to 5 Ir; C to 1 Ir (×8)", 0.65]], "structure_Å": "Ir1 0.00 0.00 0.89; C2 -3.11 2.23 2.93; H3 -4.16 2.36 2.64; H4 -2.54 3.12 2.61; H5 -3.05 2.19 4.03; C6 -2.52 0.97 2.34; C7 -3.27 -0.22 2.04; H8 -4.36 -0.29 2.11; C9 -2.40 -1.42 2.15; H10 -2.80 -2.32 2.64; C11 -1.08 -0.90 2.61; H12 -0.37 -1.52 3.16; C13 -1.15 0.54 2.68; H14 -0.55 1.15 3.35; C15 4.15 1.53 2.14; H16 4.71 2.36 2.60; C17 2.72 1.63 1.99; H18 2.27 2.58 2.29; C19 1.79 0.45 2.19; H20 1.21 0.74 3.08; C21 2.51 -0.88 2.53; H22 1.97 -1.75 2.11; H23 2.46 -1.01 3.63; C24 3.96 -0.96 2.14; H25 4.45 -1.88 2.48; C26 4.78 0.21 2.10; H27 5.85 0.15 2.32; Ir(s) 0.16 -1.50 -1.37; Ir(s) -0.39 1.23 -1.39; Ir(s) 2.02 0.26 -0.73; Ir(s) -2.64 0.79 0.16; Ir(s) -2.02 -1.91 0.10; Ir(s) 3.79 2.05 0.08; Ir(s) 4.45 -0.64 0.07"}, "doubts": ["Some of these results are doubtful; see the notes after them."], "notes_on_the_results": {"doubts": ["It has a ring that lies on the slab, and holds its Ir by only one carbon, so it's well on the way to splitting.", "It has a pose 0.35 eV lower in rev-vdW-DF2 that counts as broken, though its Ir–C distance is only 2.71 Å, so its energy depends on where a bond is taken to end.", "In DFT 1 of its 3 starts didn't stay whole, and the lowest of those became Ir(MeCp)* + cyclo[CH2CHCHCHCHCH]*, so this minimum may be a high and short-lived one, whose energy is no guide to how strongly the face binds it."]}, "run_times": ["a search for a fragment's poses with the learned potential PET-MAD (147 atoms): 2,057 s on 16 vCPUs (AMD EPYC).", "relaxations with a learned potential, and not DFT (147 atoms): 41 s on one shared H100.", "rev-vdW-DF2 relaxation of a slab, 4 runs (120 to 147 atoms): 117 to 2,302 s each on 16 vCPUs (AMD EPYC, Intel Xeon).", "rev-vdW-DF2 single point on a slab, with a search for lower electronic states, 3 runs (120 to 147 atoms): 74 to 1,423 s each on 16 vCPUs (AMD EPYC, Intel Xeon).", "r²SCAN+rVV10 single point on a slab, with a search for lower electronic states, 2 runs (120 to 147 atoms): 294 to 1,167 s each on 16 vCPUs (AMD EPYC, Intel Xeon).", "optB88-vdW single point on a slab, with a search for lower electronic states, 2 runs (120 to 147 atoms): 101 to 106 s each on 16 vCPUs (AMD EPYC).", "RPBE single point on a slab, with a search for lower electronic states, 2 runs (120 to 147 atoms): 81 to 246 s each on 16 vCPUs (AMD EPYC, Intel Xeon).", "rev-vdW-DF2 force constants of an adsorbate by finite differences in the DFT code, 5 runs (147 atoms): 1,060 to 2,657 s each on 16 vCPUs (AMD EPYC, Intel Xeon)."]}